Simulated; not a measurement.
{"formula": "KCeAgS3", "space_group": "Cmcm", "property": "band gap under pressure", "method": {"name": "r²SCAN+rVV10, from cells of slightly less and more volume with the shape and atoms relaxed, at 0 K", "program": "dft", "known_error": "In our tests of r²SCAN on nine mostly stiff crystals without moments, the gap's dE/d ln V was on average 1.0 eV from the measured one and its dE/dP 7 meV per GPa, though a soft crystal's error per GPa can be many times that."}, "notes": ["The remaining notes are on the crystal's structure and ground state.", "r²SCAN leaves the 4f electron of trivalent Ce at the Fermi level, which can make an insulator a metal. A partly filled 4f shell has several states in r²SCAN, and a calculation can end in one that is up to 0.1 eV per atom above the lowest.", "r²SCAN+rVV10 puts Cu's and Ag's filled d levels too high, so such a compound's gap is typically 0.6 to 1.1 eV too narrow, and can close."], "caution": "The crystal's structure or ground state is in some doubt; see the notes after the results.", "values": {"gap_slope_with_pressure_meV_per_GPa": 33.7, "gap_slope_with_log_volume_eV": -1.08, "least_direct_gap_slope_with_log_volume_eV": -1.12, "hydrostatic_bulk_modulus_GPa": 32.0}, "structure": {"cell": {"a": 4.123, "b": 13.677, "c": 10.521}, "sites": [["K", "4c", 0, 0.2584, 0.25], ["Ag", "4c", 0, 0.543, 0.25], ["Ce", "4a", 0, 0, 0], ["S", "4c", 0, 0.9342, 0.25], ["S", "8f", 0, 0.3708, 0.5439]], "relaxed_in": "r²SCAN+rVV10", "starting_structure": "a guess, made by putting other elements into another crystal's structure, and relaxing or resizing it with learned potentials"}, "ground_state": {"method": "r²SCAN+rVV10", "program": "dft", "energy_above_hull_meV_per_atom": 0, "band_gap_eV": 1.1, "magnetic_order": "none"}, "notes_on_the_results": {"notes": ["With 2% less and more volume (steps of 0.02 in ln V), and the shape and atoms relaxed, the pressure changes by +0.68 and −0.60 GPa, which is a bulk modulus of 32.0 GPa. Each 1% of volume changes a by 0.16%, b by 0.66% and c by 0.18%.", "The r²SCAN+rVV10 gap changes by +21 meV when squeezed and by −23 meV when stretched, so dE/d ln V is −1.08 eV and dE/dP is 33.7 meV per GPa.", "The least direct gap changes by +22 meV when squeezed and by −23 meV when stretched, so its dE/d ln V is −1.12 eV and its dE/dP is 35.0 meV per GPa.", "The remaining notes are on the crystal's structure and ground state.", "Its Ce comes out tetravalent, with no moment, which is doubtful in a compound without N, O, F or Cl: in our tests Ce was trivalent in all 30 such compounds that had a gap and a measured structure, though most of their formulas ask for that. So the real crystal, if it exists, may have moments on Ce, and then a narrower gap or none, whatever the method's usual error."]}, "run_times": {"this_property": ["r²SCAN+rVV10 relaxation in a fixed cell, 6 runs (12 atoms, 144 k-points): from 5 s (1 step) to 21 s (4 steps) on 16 vCPUs, summing to 82 s.", "r²SCAN+rVV10 single point with band energies, 3 runs (12 atoms, 48 k-points, bands at 32 k-points): 29 to 40 s each on 4 vCPUs (Intel Xeon), summing to 1.8 min.", "Together these used 29 vCPU-minutes."]}}